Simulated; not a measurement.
{"material": "Sn(100) on Li₂O(111) (antifluorite structure)", "family": "metal films on oxides and halides", "design": {"metal": "Sn(100)", "substrate": "Li2O(111)"}, "interface": "Sn(100) on Li₂O(111) (antifluorite structure)", "metal_structure": "β-tin", "model": "A clean film on a clean face, at 0 K. It is strained to a common cell with at least six of its atoms to a layer, and never to a smaller one or a multiple of that, even where the two lattices match, so it usually meets the face at many different sites. The work of adhesion is the work to part them, or twice the metal's surface energy if that is less. The contact angle follows from it by the Young–Dupré equation.", "method": "r²SCAN+rVV10 with PAW at 450 eV, in the DFT code. The learned potential PET-MAD searched for the face's reconstruction and the film's placing, and DFT relaxed the lowest that it found, with the ceramic's lower half held and the film's outer layers rigid. There is no dipole correction. Each material's crystal and surface energy, and an insulator's band edges, were calculated once beforehand, and aren't among this design's timed runs.", "check_against_measurements": {"summary": "The work of adhesion was compared with published wetting, mostly read at second hand (Harding 1970, Ogino 1973, Li 1992, Gladkikh 2015, and others). Nearly all is of liquid drops, whose works were divided by 0.78, the median ratio of the liquids' measured tensions to the calculated surface energies. On 46 pairs, changes were 0.73 J/m² off, against 0.84 for predicting none, but changes of substrate alone were no better than predicting none, and Fe, Co and Ni on silica came out about 1 J/m² too low. So the least change is supported only for a change of metal. A single contact angle, fitted to all pairs, does better, at 0.60. Pairs that reacted in the laboratory were left out, though some are allowed here, such as Ti on MgO. The angle was not scored, and the height and the barrier are unchecked. Three pairs that were found later, on Y₂O₃ and BaTiO₃, were missed by 0.4 to 0.6 J/m², and leave those figures nearly as they are. Only 16 of the listed crystals were compared, so the rest are unchecked, as are films of Sb, Bi and compounds.", "properties": {"work of adhesion": {"bar": "missed, with an error in a change of 0.73 J/m² where at most 0.45 was allowed, and 73% of signs right where 80% were needed", "least_change_taken_as_resolved": "0.8 J/m²"}}, "failed": {"a work of adhesion's change between two substrates": "an error in a change of 0.68 J/m², against a bar of 0.45 and 0.60 for predicting no change"}}, "known_limit": "The work to part is the strained film's, while the metal's surface energy is the unstrained one. The contact angle, the cap on the work of adhesion and any interface energy therefore mix the two, and may be biased where the strain changes the film's area by over 5%, as it does in this cell. The size of that bias wasn't calculated.", "work_of_adhesion_J_per_m2": 0.41, "work_to_part_J_per_m2": 0.41, "work_to_part_before_sides_relax_J_per_m2": 0.42, "work_to_part_by_PET_MAD_J_per_m2": 0.22, "contact_angle_degrees": 108, "metal_surface_energy_J_per_m2": 0.59, "ceramic_surface_energy_mean_of_both_faces_J_per_m2": 0.76, "first_layer_above_highest_ceramic_atom_angstrom": 2.84, "first_layer_to_nearest_ceramic_atom": {"Sn–Li": {"least_angstrom": 3.06, "mean_angstrom": 3.17}, "Sn–O": {"least_angstrom": 3.44, "mean_angstrom": 3.66}}, "in_the_top_angstrom_of_a_cell_of_the_bare_face": "1 Li and 1 O", "area_angstrom2": 117.1, "film_principal_strains": [0.0642, -0.0088], "angle_as_laid_between_film_shortest_in_plane_bond_and_face_shortest_repeat_degrees": 2.2, "k_mesh": [3, 3, 1], "electron_barrier_with_HSE06_edges_eV": 5.09, "ceramic_HSE06_gap_on_its_mesh_eV": 6.67, "barrier_range_over_the_middle_atoms_eV": 0.12, "barrier_definition": "The bulk's HSE06 conduction edge, lined up on the electrostatic potential at the slab's middle atoms, less the slab's r²SCAN+rVV10 Fermi level. The range is the span of those atoms' line-ups. That span is between single sites of a thin, relaxed slab, and isn't the mean's error. In 173 test designs the innermost atoms alone moved the mean by at most about 0.25 eV.", "bulk_HSE06_and_r2SCAN_edges_seconds_on_16_CPUs": 6, "structure_relaxed_by_PET_MAD": {"cell_angstrom": [[-3.226, 11.174, 0.0], [-8.064, -8.381, 0.0], [0.0, 0.0, 31.866]], "elements": ["Li", "Li", "Li", "Li", "Li", "Li", "Li", "Li", "Li", "Li", "Li", "Li", "Li", "O", "O", "O", "O", "O", "O", "O", "O", "O", "O", "O", "O", "O", "Li", "Li", "Li", "Li", "Li", "Li", "Li", "Li", "Li", "Li", "Li", "Li", "Li", "Li", "Li", "Li", "Li", "Li", "Li", "Li", "Li", "Li", "Li", "Li", "Li", "Li", "O", "O", "O", "O", "O", "O", "O", "O", "O", "O", "O", "O", "O", "Li", "Li", "Li", "Li", "Li", "Li", "Li", "Li", "Li", "Li", "Li", "Li", "Li", "Li", "Li", "Li", "Li", "Li", "Li", "Li", "Li", "Li", "Li", "Li", "Li", "Li", "O", "O", "O", "O", "O", "O", "O", "O", "O", "O", "O", "O", "O", "Li", "Li", "Li", "Li", "Li", "Li", "Li", "Li", "Li", "Li", "Li", "Li", "Li", "Li", "Li", "Li", "Li", "Li", "Li", "Li", "Li", "Li", "Li", "Li", "Li", "Li", "O", "O", "O", "O", "O", "O", "O", "O", "O", "O", "O", "O", "O", "Li", "Li", "Li", "Li", "Li", "Li", "Li", "Li", "Li", "Li", "Li", "Li", "Li", "Sn", "Sn", "Sn", "Sn", "Sn", "Sn", "Sn", "Sn", "Sn", "Sn", "Sn", "Sn", "Sn", "Sn", "Sn", "Sn", "Sn", "Sn", "Sn", "Sn", "Sn", "Sn", "Sn", "Sn", "Sn", "Sn", "Sn", "Sn", "Sn", "Sn", "Sn", "Sn", "Sn", "Sn", "Sn", "Sn", "Sn", "Sn", "Sn", "Sn", "Sn", "Sn", "Sn", "Sn", "Sn", "Sn", "Sn", "Sn"], "positions_angstrom": [[-6.456, 1.859, 5.5], [-4.844, 4.652, 5.5], [-3.231, 7.446, 5.5], [-9.682, 1.859, 5.5], [-4.844, -0.935, 5.5], [-3.231, 1.859, 5.5], [-1.618, 4.652, 5.5], [-8.069, -0.935, 5.5], [-6.456, 7.446, 5.5], [-1.618, -0.935, 5.5], [-8.069, -6.522, 5.5], [-6.456, -3.728, 5.5], [-8.069, 4.652, 5.5], [-8.068, 0.928, 6.133], [-6.455, 3.721, 6.133], [-4.842, 6.515, 6.133], [-3.229, 9.308, 6.133], [-6.455, -1.866, 6.133], [-4.842, 0.928, 6.133], [-3.229, 3.721, 6.133], [-9.681, -1.866, 6.133], [-4.842, -4.659, 6.133], [-3.229, -1.866, 6.133], [-1.616, 0.928, 6.133], [-8.068, -4.659, 6.133], [-9.681, 3.721, 6.133], [-9.682, -0.002, 6.797], [-8.069, 2.791, 6.797], [-6.456, 5.585, 6.797], [-4.843, 8.378, 6.797], [-8.069, -2.796, 6.797], [-6.456, -0.002, 6.797], [-4.843, 2.791, 6.797], [-3.23, 5.585, 6.797], [-6.456, -5.589, 6.797], [-4.843, -2.796, 6.797], [-3.23, -0.002, 6.797], [-1.618, 2.791, 6.797], [-0.005, -0.002, 6.797], [-8.065, 0.929, 8.118], [-6.452, 3.723, 8.118], [-4.839, 6.516, 8.118], [-3.226, 9.31, 8.118], [-6.452, -1.864, 8.118], [-4.839, 0.929, 8.118], [-3.226, 3.723, 8.118], [-9.677, -1.864, 8.118], [-4.839, -4.658, 8.118], [-3.226, -1.864, 8.118], [-1.613, 0.929, 8.118], [-8.065, -4.658, 8.118], [-9.677, 3.723, 8.118], [-9.675, 0.0, 8.782], [-8.062, 2.794, 8.782], [-6.45, 5.588, 8.782], [-4.837, 8.381, 8.782], [-8.062, -2.793, 8.782], [-6.45, 0.0, 8.782], [-4.837, 2.794, 8.782], [-3.224, 5.588, 8.782], [-6.45, -5.587, 8.782], [-4.837, -2.793, 8.782], [-3.224, 0.0, 8.782], [-1.611, 2.794, 8.782], [-11.288, 2.794, 8.782], [-6.452, 1.862, 9.442], [-4.839, 4.656, 9.442], [-3.226, 7.45, 9.442], [-9.677, 1.862, 9.442], [-4.839, -0.931, 9.442], [-3.226, 1.862, 9.442], [-1.613, 4.656, 9.442], [-8.064, -0.931, 9.442], [-6.451, 7.45, 9.442], [-1.613, -0.931, 9.442], [-8.064, -6.518, 9.442], [-6.452, -3.725, 9.442], [-8.064, 4.656, 9.442], [-9.675, 0.002, 10.767], [-8.064, 2.793, 10.767], [-6.451, 5.584, 10.764], [-4.838, 8.383, 10.765], [-8.064, -2.794, 10.768], [-6.454, 0.001, 10.769], [-4.839, 2.794, 10.766], [-3.223, 5.587, 10.766], [-6.451, -5.589, 10.766], [-4.842, -2.795, 10.765], [-3.227, 0.003, 10.766], [-1.613, 2.795, 10.765], [0.001, 0.003, 10.766], [-6.45, 1.863, 11.425], [-4.836, 4.656, 11.417], [-3.223, 7.452, 11.415], [-9.674, 1.863, 11.421], [-4.839, -0.928, 11.421], [-3.226, 1.864, 11.42], [-1.609, 4.657, 11.418], [-8.062, -0.93, 11.422], [-6.45, 7.45, 11.413], [-1.613, -0.928, 11.415], [-8.061, -6.518, 11.418], [-6.448, -3.726, 11.419], [-8.06, 4.653, 11.418], [-8.064, 0.934, 12.1], [-6.45, 3.721, 12.093], [-4.838, 6.518, 12.079], [-3.226, 9.318, 12.086], [-6.453, -1.86, 12.093], [-4.844, 0.935, 12.094], [-3.224, 3.726, 12.089], [-9.677, -1.858, 12.088], [-4.834, -4.664, 12.084], [-3.234, -1.861, 12.083], [-1.612, 0.938, 12.088], [-8.064, -4.659, 12.088], [-9.673, 3.721, 12.092], [-6.449, 1.867, 13.455], [-4.833, 4.664, 13.424], [-3.237, 7.458, 13.418], [-9.684, 1.86, 13.444], [-4.837, -0.928, 13.435], [-3.227, 1.865, 13.43], [-1.61, 4.662, 13.425], [-8.073, -0.931, 13.44], [-6.448, 7.448, 13.412], [-1.631, -0.929, 13.41], [-8.059, -6.52, 13.432], [-6.438, -3.737, 13.418], [-8.055, 4.655, 13.436], [-8.069, 0.928, 14.086], [-6.445, 3.729, 14.072], [-4.834, 6.525, 14.04], [-3.239, 9.315, 14.054], [-6.446, -1.866, 14.066], [-4.842, 0.939, 14.08], [-3.217, 3.733, 14.057], [-9.674, -1.86, 14.062], [-4.828, -4.661, 14.052], [-3.233, -1.857, 14.049], [-1.619, 0.936, 14.054], [-8.052, -4.66, 14.061], [-9.677, 3.718, 14.068], [-9.707, -0.009, 14.758], [-8.071, 2.792, 14.761], [-6.435, 5.602, 14.742], [-4.861, 8.395, 14.731], [-8.037, -2.814, 14.733], [-6.462, -0.009, 14.757], [-4.824, 2.825, 14.758], [-3.217, 5.607, 14.735], [-6.43, -5.594, 14.747], [-4.823, -2.804, 14.729], [-3.232, 0.009, 14.758], [-1.604, 2.806, 14.733], [-8.098, -8.393, 14.726], [-13.635, 5.222, 17.846], [-15.092, 10.696, 17.673], [-16.761, 4.183, 17.615], [-14.978, -1.164, 17.704], [-19.784, 3.492, 17.708], [-18.732, -2.146, 17.778], [-15.32, 7.667, 17.737], [-13.146, 2.27, 17.88], [-18.333, 6.926, 17.658], [-17.072, 1.089, 17.649], [-21.415, 6.022, 17.661], [-20.258, 0.514, 17.635], [-12.725, 8.559, 20.549], [-11.144, 2.886, 20.475], [-16.02, 7.513, 20.583], [-14.463, 1.973, 20.571], [-19.196, 6.669, 20.515], [-17.643, 1.044, 20.553], [-12.564, 5.555, 20.573], [-14.368, 11.06, 20.544], [-16.038, 4.516, 20.503], [-17.439, 10.163, 20.55], [-19.108, 3.663, 20.573], [-17.512, -1.944, 20.534], [-13.536, 5.255, 23.432], [-15.149, 10.842, 23.432], [-16.762, 4.324, 23.432], [-15.149, -1.263, 23.432], [-19.988, 3.393, 23.432], [-18.375, -2.194, 23.432], [-15.149, 7.816, 23.432], [-13.536, 2.229, 23.432], [-18.375, 6.885, 23.432], [-16.762, 1.298, 23.432], [-21.601, 5.954, 23.432], [-19.988, 0.366, 23.432], [-12.73, 8.514, 26.366], [-11.117, 2.927, 26.366], [-15.956, 7.583, 26.366], [-14.343, 1.996, 26.366], [-19.181, 6.652, 26.366], [-17.569, 1.065, 26.366], [-12.73, 5.488, 26.366], [-14.343, 11.075, 26.366], [-15.956, 4.557, 26.366], [-17.569, 10.144, 26.366], [-19.182, 3.626, 26.366], [-17.569, -1.962, 26.366]]}, "structure_relaxed_by_DFT": {"cell_angstrom": [[-3.226, 11.174, 0.0], [-8.064, -8.381, 0.0], [0.0, 0.0, 31.866]], "elements": ["Li", "Li", "Li", "Li", "Li", "Li", "Li", "Li", "Li", "Li", "Li", "Li", "Li", "O", "O", "O", "O", "O", "O", "O", "O", "O", "O", "O", "O", "O", "Li", "Li", "Li", "Li", "Li", "Li", "Li", "Li", "Li", "Li", "Li", "Li", "Li", "Li", "Li", "Li", "Li", "Li", "Li", "Li", "Li", "Li", "Li", "Li", "Li", "Li", "O", "O", "O", "O", "O", "O", "O", "O", "O", "O", "O", "O", "O", "Li", "Li", "Li", "Li", "Li", "Li", "Li", "Li", "Li", "Li", "Li", "Li", "Li", "Li", "Li", "Li", "Li", "Li", "Li", "Li", "Li", "Li", "Li", "Li", "Li", "Li", "O", "O", "O", "O", "O", "O", "O", "O", "O", "O", "O", "O", "O", "Li", "Li", "Li", "Li", "Li", "Li", "Li", "Li", "Li", "Li", "Li", "Li", "Li", "Li", "Li", "Li", "Li", "Li", "Li", "Li", "Li", "Li", "Li", "Li", "Li", "Li", "O", "O", "O", "O", "O", "O", "O", "O", "O", "O", "O", "O", "O", "Li", "Li", "Li", "Li", "Li", "Li", "Li", "Li", "Li", "Li", "Li", "Li", "Li", "Sn", "Sn", "Sn", "Sn", "Sn", "Sn", "Sn", "Sn", "Sn", "Sn", "Sn", "Sn", "Sn", "Sn", "Sn", "Sn", "Sn", "Sn", "Sn", "Sn", "Sn", "Sn", "Sn", "Sn", "Sn", "Sn", "Sn", "Sn", "Sn", "Sn", "Sn", "Sn", "Sn", "Sn", "Sn", "Sn", "Sn", "Sn", "Sn", "Sn", "Sn", "Sn", "Sn", "Sn", "Sn", "Sn", "Sn", "Sn"], "positions_angstrom": [[-6.456, 1.859, 5.5], [-4.844, 4.652, 5.5], [-3.231, 7.446, 5.5], [-9.682, 1.859, 5.5], [-4.844, -0.935, 5.5], [-3.231, 1.859, 5.5], [-1.618, 4.652, 5.5], [-8.069, -0.935, 5.5], [-6.456, 7.446, 5.5], [-1.618, -0.935, 5.5], [-8.069, -6.522, 5.5], [-6.456, -3.728, 5.5], [-8.069, 4.652, 5.5], [-8.068, 0.928, 6.133], [-6.455, 3.721, 6.133], [-4.842, 6.515, 6.133], [-3.229, 9.308, 6.133], [-6.455, -1.866, 6.133], [-4.842, 0.928, 6.133], [-3.229, 3.721, 6.133], [-9.681, -1.866, 6.133], [-4.842, -4.659, 6.133], [-3.229, -1.866, 6.133], [-1.616, 0.928, 6.133], [-8.068, -4.659, 6.133], [-9.681, 3.721, 6.133], [-9.682, -0.002, 6.797], [-8.069, 2.791, 6.797], [-6.456, 5.585, 6.797], [-4.843, 8.378, 6.797], [-8.069, -2.796, 6.797], [-6.456, -0.002, 6.797], [-4.843, 2.791, 6.797], [-3.23, 5.585, 6.797], [-6.456, -5.589, 6.797], [-4.843, -2.796, 6.797], [-3.23, -0.002, 6.797], [-1.618, 2.791, 6.797], [-0.005, -0.002, 6.797], [-8.065, 0.929, 8.118], [-6.452, 3.723, 8.118], [-4.839, 6.516, 8.118], [-3.226, 9.31, 8.118], [-6.452, -1.864, 8.118], [-4.839, 0.929, 8.118], [-3.226, 3.723, 8.118], [-9.677, -1.864, 8.118], [-4.839, -4.658, 8.118], [-3.226, -1.864, 8.118], [-1.613, 0.929, 8.118], [-8.065, -4.658, 8.118], [-9.677, 3.723, 8.118], [-9.675, 0.0, 8.782], [-8.062, 2.794, 8.782], [-6.45, 5.588, 8.782], [-4.837, 8.381, 8.782], [-8.062, -2.793, 8.782], [-6.45, 0.0, 8.782], [-4.837, 2.794, 8.782], [-3.224, 5.588, 8.782], [-6.45, -5.587, 8.782], [-4.837, -2.793, 8.782], [-3.224, 0.0, 8.782], [-1.611, 2.794, 8.782], [-11.288, 2.794, 8.782], [-6.452, 1.862, 9.442], [-4.839, 4.656, 9.442], [-3.226, 7.45, 9.442], [-9.677, 1.862, 9.442], [-4.839, -0.931, 9.442], [-3.226, 1.862, 9.442], [-1.613, 4.656, 9.442], [-8.064, -0.931, 9.442], [-6.451, 7.45, 9.442], [-1.613, -0.931, 9.442], [-8.064, -6.518, 9.442], [-6.452, -3.725, 9.442], [-8.064, 4.656, 9.442], [-9.676, 0.0, 10.764], [-8.063, 2.792, 10.764], [-6.45, 5.585, 10.759], [-4.838, 8.382, 10.758], [-8.062, -2.795, 10.764], [-6.452, 0.001, 10.765], [-4.837, 2.794, 10.763], [-3.223, 5.585, 10.761], [-6.45, -5.59, 10.763], [-4.839, -2.794, 10.76], [-3.226, 0.002, 10.761], [-1.611, 2.794, 10.764], [-0.0, 0.0, 10.762], [-6.452, 1.862, 11.439], [-4.838, 4.654, 11.426], [-3.222, 7.448, 11.424], [-9.674, 1.862, 11.433], [-4.842, -0.928, 11.43], [-3.228, 1.862, 11.43], [-1.609, 4.655, 11.43], [-8.063, -0.93, 11.437], [-6.45, 7.449, 11.418], [-1.614, -0.93, 11.42], [-8.06, -6.52, 11.431], [-6.449, -3.725, 11.428], [-8.062, 4.651, 11.43], [-8.065, 0.932, 12.09], [-6.448, 3.723, 12.083], [-4.836, 6.517, 12.072], [-3.227, 9.313, 12.079], [-6.45, -1.861, 12.085], [-4.84, 0.934, 12.086], [-3.224, 3.724, 12.083], [-9.674, -1.864, 12.081], [-4.833, -4.661, 12.075], [-3.23, -1.861, 12.074], [-1.613, 0.934, 12.082], [-8.058, -4.66, 12.083], [-9.675, 3.719, 12.084], [-6.448, 1.866, 13.435], [-4.833, 4.663, 13.412], [-3.235, 7.453, 13.404], [-9.685, 1.857, 13.43], [-4.832, -0.93, 13.42], [-3.224, 1.862, 13.421], [-1.611, 4.653, 13.416], [-8.069, -0.93, 13.43], [-6.447, 7.449, 13.391], [-1.628, -0.93, 13.396], [-8.06, -6.526, 13.422], [-6.433, -3.735, 13.41], [-8.051, 4.654, 13.417], [-8.07, 0.926, 14.098], [-6.45, 3.73, 14.088], [-4.835, 6.523, 14.054], [-3.237, 9.306, 14.056], [-6.442, -1.866, 14.083], [-4.845, 0.938, 14.096], [-3.22, 3.73, 14.068], [-9.668, -1.867, 14.079], [-4.826, -4.659, 14.056], [-3.228, -1.858, 14.053], [-1.618, 0.93, 14.064], [-8.046, -4.663, 14.075], [-9.678, 3.713, 14.089], [-9.71, -0.006, 14.739], [-8.066, 2.789, 14.746], [-6.438, 5.608, 14.722], [-4.862, 8.392, 14.702], [-8.04, -2.814, 14.71], [-6.454, -0.009, 14.742], [-4.822, 2.818, 14.742], [-3.222, 5.597, 14.718], [-6.422, -5.596, 14.723], [-4.812, -2.805, 14.713], [-3.226, -0.002, 14.747], [-1.599, 2.793, 14.72], [-8.103, -8.4, 14.717], [-13.493, 5.315, 17.708], [-15.244, 10.678, 17.599], [-16.686, 4.124, 17.516], [-14.999, -1.187, 17.593], [-19.696, 3.544, 17.578], [-18.69, -2.029, 17.582], [-15.367, 7.601, 17.607], [-13.012, 2.379, 17.812], [-18.323, 6.907, 17.537], [-17.194, 0.97, 17.501], [-21.374, 6.068, 17.481], [-20.421, 0.6, 17.527], [-12.635, 8.623, 20.478], [-11.024, 2.921, 20.372], [-15.888, 7.521, 20.501], [-14.366, 2.02, 20.502], [-19.068, 6.738, 20.441], [-17.549, 1.035, 20.456], [-12.647, 5.552, 20.52], [-14.464, 11.044, 20.472], [-16.137, 4.479, 20.452], [-17.513, 10.142, 20.461], [-19.151, 3.658, 20.488], [-17.681, -2.002, 20.456], [-13.546, 5.25, 23.406], [-15.159, 10.838, 23.406], [-16.772, 4.319, 23.406], [-15.159, -1.268, 23.406], [-19.998, 3.388, 23.406], [-18.385, -2.199, 23.406], [-15.159, 7.811, 23.406], [-13.546, 2.224, 23.406], [-18.385, 6.88, 23.406], [-16.772, 1.293, 23.406], [-21.611, 5.949, 23.406], [-19.998, 0.362, 23.406], [-12.74, 8.51, 26.339], [-11.127, 2.922, 26.339], [-15.966, 7.578, 26.339], [-14.353, 1.991, 26.339], [-19.192, 6.647, 26.339], [-17.579, 1.06, 26.339], [-12.74, 5.483, 26.339], [-14.353, 11.07, 26.339], [-15.966, 4.552, 26.339], [-17.579, 10.139, 26.339], [-19.192, 3.621, 26.339], [-17.579, -1.966, 26.339]]}, "run_times": ["search of a film's placings with PET-MAD (204 atoms): 121 s on 16 vCPUs (AMD EPYC).", "r²SCAN+rVV10 relaxation of a slab, 5 runs (48 to 204 atoms): 83 to 562 s each on 16 vCPUs (AMD EPYC, Intel Xeon).", "r²SCAN+rVV10 levels of a slab (204 atoms): 174 s on 16 vCPUs (AMD EPYC)."]}